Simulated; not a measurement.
{"formula": "EuPtAl2Ge", "space_group": "I4mm", "property": "magnetic ground state among collinear orders", "method": {"name": "r²SCAN", "program": "dft", "known_error": "On compounds whose moments are Eu's in our tests, it told rightly whether a magnet has a net moment or is an antiferromagnet in 40 of 65, gave a net moment to 25 of the 51 antiferromagnets, and gave moments to all 6 that have no magnetic order. Its competing phases and elements may have used any of our builds. Put on one zero, their energies agreed within 0.13 meV per atom in nine of ten, but about one magnetic run in fifty ended in another state."}, "notes": ["The moments are spins alone, and a site's is that within a sphere whose radius is about 0.4 of its atom's shortest bond.", "The values with spin–orbit coupling rest on a further run, with no atom moved and the spins started along c. All the others leave it out.", "r²SCAN puts Eu's filled 4f levels too high, which narrows the gap of a compound of divalent Eu or closes it, and its volume can be 5% too small. It also binds trivalent Eu too weakly, by about 0.6 eV for each Eu atom beyond its usual error, in our test against measurement.", "r²SCAN can choose the wrong magnetic order in a metal."], "caution": "Some of these results are doubtful; see the notes after them.", "structure": {"cell": {"a": 4.219, "c": 10.979}, "sites": [["Eu", "2a", 0, 0, 0], ["Pt", "2a", 0, 0, 0.3573], ["Al", "4b", 0, 0.5, 0.2418], ["Ge", "2a", 0, 0, 0.5876]], "relaxed_in": "r²SCAN", "starting_structure": "a guess, made by putting other elements into another crystal's structure, and relaxing or resizing it with learned potentials"}, "values": {"magnetic_order": "antiferromagnetic", "kind_of_order_is_decided_in_this_method": true, "net_moment_μB_per_formula_unit": 0.0, "site_moments_μB": {"Eu": [6.75, -6.75]}, "with_spin_orbit": {"sizes_of_spin_moments_μB": {"Eu": 6.7}}, "without_it_on_the_same_k_points": {"sizes_of_spin_moments_μB": {"Eu": 6.75}}, "list_of_orders": [{"order": "the ground state's order (spins opposed in all of the Eu–Eu pairs at 4.21 Å and half at 6.26 Å)", "energy_meV_per_magnetic_atom": -7.9}, {"order": "spins opposed in half of the Eu–Eu pairs at 4.21 Å and half at 6.26 Å", "energy_meV_per_magnetic_atom": -1.4}, {"order": "parallel spins", "energy_meV_per_magnetic_atom": 0}, {"order": "spins opposed in none of the Eu–Eu pairs at 4.21 Å and all at 6.26 Å", "energy_meV_per_magnetic_atom": 1.4}]}, "ground_state": {"method": "r²SCAN", "program": "dft", "energy_above_hull_meV_per_atom": 0}, "notes_on_the_results": {"notes": ["By their coarse meshes of k-points, the list's energies can be several meV off.", "Spins are opposed in all of the Eu–Eu pairs at 4.22 Å and in none at 5.97 Å. The spins form alternating (110) layers, 3.0 Å apart.", "This is the lowest state found from four collinear starts. The list's distances and energies, per Eu, are from rougher runs with fewer k-points, on the structure relaxed from parallel spins. With the two compared states relaxed and with the full k-points, this state lies 6.8 meV per Eu below parallel spins.", "Spin–orbit coupling takes the ground state's density of states at the Fermi level from 0.53 to 0.67 per eV per atom."]}}